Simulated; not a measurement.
{"formula": "Ac4Cu3GaO12", "space_group": "Im-3m", "property": "Bader charges", "method": {"name": "r²SCAN, with Bader's analysis of the density", "program": "our DFT code", "known_error": "In our tests on over 100 crystals, our DFT code's and VASP's mean charges of an element differed by 0.01 e in the median, and by about 0.3 e at most, in perchlorates, where our DFT code's match a calculation with all the electrons."}, "notes": ["Sites are numbered by element in the order of the structure's list, and are given only where an element's atoms differ by 0.05 e or more.", "A Bader charge is not an oxidation state: in a salt it's usually smaller, and in an alloy it also counts how the atoms share the space.", "Our own script averages the atoms' charges, and gives any maximum of the density on a bond between two like atoms of a non-metal or metalloid to those atoms.", "Electrons between the atoms, as in an electride, count as an atom's unless the density has a maximum there.", "The values leave out spin–orbit coupling.", "The remaining notes are on the crystal's structure and ground state.", "Without a U, r²SCAN can turn an insulating oxide or halide with moments into a metal.", "r²SCAN can give a metal moments that are too large, or that the real one lacks, and can choose the wrong order."], "structure": {"cell": {"a": 7.849}, "sites": [["Cu", "6b", 0, 0.5, 0.5], ["Ga", "2a", 0, 0, 0], ["Ac", "8c", 0.25, 0.25, 0.25], ["O", "12d", 0.25, 0, 0.5], ["O", "12e", 0.2499, 0, 0]], "relaxed_in": "r²SCAN", "starting_structure": "a calculated one from the Alexandria database"}, "values": {"mean_charges_e": {"Cu": 1.41, "Ga": 1.99, "Ac": 2.29, "O": -1.28}, "charges_of_unlike_sites_e": {"O1": -1.24, "O2": -1.33}, "mean_basin_volumes_Å3": {"Cu": 7.2, "Ga": 6.5, "Ac": 19.5, "O": 11.3}}, "ground_state": {"method": "r²SCAN", "program": "our DFT code", "energy_above_hull_meV_per_atom": 20, "magnetic_order": "antiferromagnetic"}, "run_times": {"this_property": ["Our DFT code, r²SCAN single point with Bader charges (40 atoms, 256 k-points, spin-polarised): 88 s on 16 vCPUs (Intel Xeon)."]}}